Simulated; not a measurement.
{"step": "H2* + I* → HI* + H*", "face": "Ti₅Si₃(0001)", "about": "Part of a network of reactions for the thermal atomic layer deposition of Ti5Si3 on itself. The slab was cut from the crystal at rev-vdW-DF2's lattice (a = 7.444, c = 5.105 Å), and is 7.7 Å thick, with its lowest 53% of atoms held and Si and Ti outermost. In rev-vdW-DF2 it had the lowest surface energy of 13 endings of 3 low-index faces that aren't polar, each in its smallest cell, at chemical potentials midway between those of the film's equilibria with its two neighbouring solids. It's a magnet in rev-vdW-DF2, with up to 0.3 μB on an atom, and the learned potentials that proposed its structures take no spin. In rev-vdW-DF2's tests of this slab with Cl, CO and an adatom, a finer k-mesh than the energies' moved an energy of adsorption by up to 0.005 eV (0.2%), and more held layers by 0.08 eV (3.8%), where the percentages are of those energies' mean size. The moments lie in the slab's held underside, and the calculated crystal has none. They vary by a few μB a cell with the method and the k-mesh, at little cost in energy. r²SCAN+rVV10 would make the clean slab a stronger magnet, and 10 meV an atom lower than without spin, but that state isn't used.", "method": "Plane-wave PAW DFT in our DFT code. rev-vdW-DF2 made the structures and vibrations, from starts that learned potentials proposed, and r²SCAN+rVV10, optB88-vdW and RPBE are single points on those structures. optB88-vdW is close kin to rev-vdW-DF2, so their agreement shows little, and RPBE has no dispersion, so it binds large fragments too weakly. A star marks what is adsorbed. Each fragment is alone in its cell on a clean face, where a film that grows is crowded and rough. Energies are electronic, with no zero-point energy unless they say so. The slab is Ti54Si36, with its lowest 48 atoms held, in a cell of 1.44 nm² by 25 Å, with a dipole correction. Its k-mesh is 2×2 shifted for structures and 3×3 shifted for energies, which are extrapolated from a Gaussian smearing of 0.2 eV. Each energy had a search for lower electronic states. rev-vdW-DF2's also tested for a magnet, and the other methods have spin only where it found one. Wavenumbers are with the slab held still, so by the reduced mass the stretch of a bond to one of its atoms is too low, by up to about half where that atom is much the lighter. Reactants and products are each at their lowest found, and apart, from runs that aren't among those timed here. For a metal complex that any cycle doses, a whole silane, H2, O2, O3 and N2O, that is only among the forms in which it lands from the gas. Atoms count as bonded within 1.22 times the sum of their covalent radii plus 0.1 Å, and hollows of different stacking aren't told apart.", "search": "The learned potential PET-MAD began 36 scans and 80 guesses with the bonds half made, and refined the lowest, which it also tried at 24 other places. Another learned potential climbed from 32 copies of the lowest tops. DFT tried 2 of the lowest paths, and a lower one may exist. Moves between sites and conformers are taken to be faster than the step. One calculator jumped between all these structures, which is the likely cause of any warning on its trajectory's energy.", "known_errors": ["Against 15 barriers of small molecules on Ru, Rh, Ir and NiAl, derived from measurements (three are those of functionals that match molecular beams, one of them RPBE), the mean absolute error was 0.41 eV (46% of the mean size) in rev-vdW-DF2, 0.50 (55%) in r²SCAN+rVV10, 0.35 (39%) in optB88-vdW and 0.16 (18%) in RPBE. On average rev-vdW-DF2 put the 7 from the gas 0.56 eV (77%) too low, the 5 splittings on the surface 0.29 eV (31%) too low and the 3 recombinations 0.28 eV (22%) too high. In rev-vdW-DF2, 29 differences between them of over 0.2 eV (0.87 on average) were 58% off, and 86% had the right sign. So rev-vdW-DF2 missed our pass mark (0.2 eV and 25%, with differences under 50% off and 85% right in sign). RPBE met it. Trends between faces are barely tested. No measured case had a halogen, a precursor or a large ligand, or was on Mo or a silicide.", "A random 162 steps were searched again on PET-MAD alone, about three times as hard and from another seed. In rev-vdW-DF2 its top was over 0.1 eV lower (about 14% of a typical barrier) in 24, and that much higher in 11. Only 10 of the lower ones were converged saddles that lead to the products, and those were at most 0.5 eV lower.", "As a test of the program alone, VASP made r²SCAN+rVV10 single points on the same structures for 1099 steps of smaller fragments without spin. Its barriers differed from our DFT code's by a mean 0.004 eV (0.6% of their mean size), and by at most 0.03."], "outcome": "The top is a saddle that was converged on DFT's forces, with a negative curvature along its mode. DFT relaxations from its two sides gave the structures before and after it. Those could stop at 0.05 eV/Å, so either may be a shelf and no true minimum.", "top_above_the_reactants_eV": {"rev-vdW-DF2": 2.69, "r²SCAN+rVV10": 2.86, "optB88-vdW": 2.71, "RPBE": 2.65, "range": "0.21 eV, 8% of their mean size (0.17 eV without RPBE)"}, "reaction_energy_eV": {"rev-vdW-DF2": 1.14, "r²SCAN+rVV10": 1.2, "optB88-vdW": 1.17, "RPBE": 1.14, "range": "0.06 eV, 5% of their mean size (0.06 eV without RPBE)", "signs": "agree"}, "rates": {"about": "By transition-state theory, at kT/h over the highest in free energy of the top and the two sides, with no tunnelling, diffusion or count of equivalent paths. Where two fragments meet, a constant is per site, and is to be multiplied by both coverages. The adsorbate's atoms vibrate harmonically on a rigid slab, with imaginary modes and those under 50 cm⁻¹ raised to that, which understates the entropy of what is loosely bound.", "°C": [200, 300, 400], "forward": {"rev-vdW-DF2_zero_point_change_to_the_top_eV": -0.11, "rev-vdW-DF2_prefactor_over_the_top_at_300_°C_per_s": "8.8e+11", "log10_rate_constant_per_s": {"rev-vdW-DF2": [-15.5, -10.7, -7.4], "r²SCAN+rVV10": [-17.3, -12.2, -8.6], "optB88-vdW": [-15.7, -10.9, -7.5], "RPBE": [-15.1, -10.4, -7.1], "range": [2.2, 1.8, 1.5], "range_without_RPBE": [1.8, 1.5, 1.2]}}, "backward": {"rev-vdW-DF2_zero_point_change_to_the_top_eV": -0.05, "rev-vdW-DF2_prefactor_over_the_top_at_300_°C_per_s": "1.8e+12", "log10_rate_constant_per_s": {"rev-vdW-DF2": [-3.8, -1.0, 1.0], "r²SCAN+rVV10": [-4.9, -1.9, 0.3], "optB88-vdW": [-3.6, -0.8, 1.2], "RPBE": [-3.4, -0.6, 1.3], "range": [1.5, 1.3, 1.0], "range_without_RPBE": [1.3, 1.1, 0.9]}}}, "in_rev-vdW-DF2": {"apart": {"H2*": "H to 1 Ti (×2)", "I*": "I to 3 Ti", "H*": "H to 3 Ti", "HI*": "I to 2 Ti"}, "along_the_path": {"before": {"eV_against_the_top_on_the_structures_mesh": -2.33, "parting_H1–H2_Å": 0.75, "forming_H1–I3_Å": 4.49, "bonded": "I to 3 Ti"}, "top": {"eV_against_the_top_on_the_structures_mesh": 0.0, "parting_H1–H2_Å": 1.93, "forming_H1–I3_Å": 1.78, "bonded": "H to 1 Si and 1 Ti; I to 2 Ti"}, "after": {"eV_against_the_top_on_the_structures_mesh": 0.0, "parting_H1–H2_Å": 2.33, "forming_H1–I3_Å": 1.75, "bonded": "H to 1 Si and 1 Ti; I to 2 Ti"}}, "at_the_top": {"bonds_to_the_slab_Å": {"H2–Si(s)": [1.73], "H2–Ti(s)": [1.96], "I3–Ti(s)": [2.84, 2.85]}, "own_bonds_Å": {"H1–I3": 1.78}, "bader_charge_e": -0.79, "bader_charges_e": {"H1": -0.08, "H2": -0.54, "I3": -0.17}, "work_function_eV": {"clean": 4.54, "with_it": 4.31}, "d_band_centre_of_the_bonded_atoms_when_clean_eV": 0.95, "moment_of_the_cell_μB": {"clean": 2.07, "with_it": 3.34}, "largest_move_of_a_slab_atom_Å": 0.25, "wavenumbers_cm-1": "54i 61 100 296 441 517 859 1038 1310", "structure_Å": "H1 0.00 0.00 2.63; H2 0.00 1.31 1.21; I3 0.00 -1.72 2.21; Ti(s) 0.00 2.81 -0.06; Si(s) 0.00 0.31 -0.21; Ti(s) -1.54 -1.79 -0.18; Ti(s) 1.54 -1.80 -0.18"}}, "doubts": ["Some of these results are doubtful; see the notes after them."], "notes_on_the_results": {"doubts": ["H2* has no spin in r²SCAN+rVV10, which would make the slab a stronger magnet. Its energy includes rev-vdW-DF2's change with spin less the clean slab's, of -0.01 eV.", "H2* had the program's warning on its electronic state: unconfirmed state.", "I* has no spin in r²SCAN+rVV10, which would make the slab a stronger magnet. Its energy includes rev-vdW-DF2's change with spin less the clean slab's, of -0.03 eV.", "I* had the program's warning on its electronic state: unconfirmed state.", "H* has no spin in r²SCAN+rVV10, which would make the slab a stronger magnet. Its energy includes rev-vdW-DF2's change with spin less the clean slab's, of -0.03 eV.", "H* had the program's warning on its electronic state: changed order, unconfirmed state.", "HI* has no spin in r²SCAN+rVV10, which would make the slab a stronger magnet. Its energy includes rev-vdW-DF2's change with spin less the clean slab's, of -0.01 eV.", "HI* had the program's warning on its electronic state: unconfirmed state.", "The top has no spin in r²SCAN+rVV10, which would make the slab a stronger magnet. Its energy includes rev-vdW-DF2's change with spin less the clean slab's, of -0.02 eV.", "The top had the program's warning on its electronic state: unconfirmed state."]}, "run_times": ["a search for a fragment's poses with the learned potential PET-MAD (92 atoms): 382 s on 16 vCPUs (Intel Xeon).", "a search for a step's saddles with the learned potential PET-MAD (93 atoms): 1,384 s on 16 vCPUs (Intel Xeon).", "rev-vdW-DF2 search for a saddle and its ends in our DFT code, with the learned potential PET-MAD choosing the steps (93 atoms): 4,052 s on 16 vCPUs (Intel Xeon).", "rev-vdW-DF2 relaxation of a slab in our DFT code (90 atoms): 360 s on 16 vCPUs (AMD EPYC).", "rev-vdW-DF2 single point on a slab in our DFT code, with a search for lower electronic states, 5 runs (90 to 93 atoms): 38 to 9,352 s each on 16 vCPUs (AMD EPYC, Intel Xeon).", "r²SCAN+rVV10 single point on a slab in our DFT code, with a search for lower electronic states, 2 runs (90 to 93 atoms): 334 to 374 s each on 16 vCPUs (Intel Xeon).", "optB88-vdW single point on a slab in our DFT code, with a search for lower electronic states, 2 runs (90 to 93 atoms): 804 to 889 s each on 16 vCPUs (AMD EPYC).", "RPBE single point on a slab in our DFT code, with a search for lower electronic states, 2 runs (90 to 93 atoms): 1,035 to 1,175 s each on 16 vCPUs (AMD EPYC).", "searches for saddles and their ends with a learned potential, and not DFT (93 atoms): 25 s on one shared H100.", "rev-vdW-DF2 force constants of an adsorbate by finite differences in our DFT code (93 atoms): 713 s on 16 vCPUs (Intel Xeon)."]}